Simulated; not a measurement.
{"formula": "K4Zn2SnSi", "space_group": "Amm2", "property": "orbital make-up of the electronic states", "method": {"name": "r²SCAN, with Löwdin's projections of the states", "program": "our DFT code", "known_error": "In our tests on 61 crystals, our DFT code and VASP agreed within 0.05 eV on a centre and 1 point on a share nine times in ten, but another choice of orbitals often changes a share by 10 to 60% of itself, and typically moves a centre by 0.1 eV, or by 0.3 for an early metal's d and 0.7 for a metal's p."}, "notes": ["Our DFT code projects the states on free atoms' orbitals, made orthogonal by Löwdin's method, and our own script averages over energy, so counts and shares are approximate.", "A shell's centre is the mean energy of the middle 80% of its filled states, over all its element's atoms, and its marks are the means around their 10% and 90% points. Its count includes its share of the bonds, so a formally empty shell has one too.", "In our tests against measurement (in arXiv:1505.05245 and arXiv:2007.11150), r²SCAN put the d states of Zn and Cd 1.6 to 3.2 eV too high.", "Energies are from the valence-band top, and states are counted down to −17 eV. A shell may have gaps between its marks, so its centre is a mean and needn't be a level. Weight in a distant band can pull a mark far out, and the centre too.", "The shares of the highest filled and the lowest empty state are means over any states that are degenerate with them. Those within 0.3 eV can differ, since a flatter band nearby can outweigh that state.", "These states are calculated without spin–orbit coupling, which would split Sn 5p."], "caution": "Some of these results are doubtful; see the notes after them.", "structure": {"cell": {"a": 6.256, "b": 10.652, "c": 7.938}, "sites": [["K", "4d", 0, 0.1637, 0], ["K", "4e", 0.5, 0.1729, 0.2937], ["Zn", "4c", 0.2704, 0, 0.6671], ["Sn", "2a", 0, 0, 0.4205], ["Si", "2b", 0.5, 0, 0.9002]], "relaxed_in": "r²SCAN", "starting_structure": "a calculated one from the Open Quantum Materials Database"}, "values": {"filled_shells": {"K 3p": {"electrons_per_atom": 6.0, "centre_eV": -15.33, "lower_mark_eV": -15.5, "upper_mark_eV": -15.2}, "Zn 3d": {"electrons_per_atom": 10.0, "centre_eV": -7.2, "lower_mark_eV": -7.6, "upper_mark_eV": -6.9}, "Sn 5s": {"electrons_per_atom": 1.7, "centre_eV": -6.59, "lower_mark_eV": -8.1, "upper_mark_eV": -3.2}, "Sn 5p": {"electrons_per_atom": 4.1, "centre_eV": -1.21, "lower_mark_eV": -3.3, "upper_mark_eV": -0.3}, "Si 3p": {"electrons_per_atom": 4.0, "centre_eV": -1.38, "lower_mark_eV": -3.6, "upper_mark_eV": -0.4}}, "shares_within_0.3_eV_of_the_valence_band_top_percent": {"Sn 5p": 45, "Si 3p": 38, "Zn 3d": 1, "the rest": 16}, "shares_within_0.3_eV_of_the_conduction_band_bottom_percent": {"Si 3p": 13, "Sn 5p": 5, "the rest": 81}, "shares_of_the_highest_filled_state_percent": {"Si 3p": 45, "Sn 5p": 44, "Zn 3d": 1, "the rest": 9}, "shares_of_the_lowest_empty_state_percent": {"Si 3p": 15, "Sn 5p": 6, "Sn 5s": 1, "the rest": 78}}, "ground_state": {"method": "r²SCAN", "program": "our DFT code", "energy_above_hull_meV_per_atom": 0, "magnetic_order": "none"}, "notes_on_the_results": {"notes": ["The highest energy at which K 3p holds most of the states is −15.13 eV, and the next band begins 6.40 eV above that.", "The rest of the states lies in shells that aren't named, such as most elements' outer s, or in no orbital, as between the atoms. At the conduction-band bottom it is so large that the named shells are a poor description. Most metals' empty p shells aren't projected on, so their neighbours' counts and shares take in part of that weight.", "The remaining notes are on the crystal's structure and ground state.", "At its size, the gap in r²SCAN is typically 20 to 40% too narrow, by our tests, and can be under half the real one."]}, "run_times": {"this_property": ["Our DFT code, r²SCAN single point with density of states (8 atoms, 5×5×5 k-mesh, 9×9×9 k-mesh for the density of states): 13 s on 16 vCPUs (AMD EPYC)."]}}